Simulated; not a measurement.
{"property": "hyperfine couplings of a paramagnetic defect, as ESR and ENDOR would see them", "host": "α-Al₂O₃", "formula": "Al2O3", "defect": "Mg on a site of Al next to Si on a site of Al", "symbol": "Mg_Al–Si_Al", "charge": -1, "spin_S": "1/2", "method": "Every coupling is calculated by DFT, and not measured, in the plane-wave PAW program VASP 6.6.1 (a patched build), with the tensors as in Szász, Hornos, Marsman and Gali (Phys. Rev. B 88, 075202). Each is under its method's name: the screened hybrid HSE06; DD-PBE0, an unscreened hybrid with a share of 1/ε∞ = 0.322 of exact exchange (with ε∞ from r²SCAN in our DFT code); the meta-GGA r²SCAN; or the GGA PBEsol. With less exact exchange a trapped carrier tends to spread further. The cell has 190 sites, on r²SCAN's lattice from our DFT code, with the Γ point alone, a cutoff of 405 eV and the PAW files Al_GW, Mg_pv, O and Si_GW. The starting structure and the spin came from an earlier search over sites, shapes and spins, in r²SCAN and HSE06 in our DFT code. HSE06 relaxed it at that spin, aiming at forces under 0.05 eV/Å. Each method was then made self-consistent at that one structure and spin, from HSE06's orbitals. The contact term includes VASP's perturbative term for the core's polarisation at O, which VASP finds with a GGA's potential in every method. It leaves out the frozen core's polarisation at Al, Mg and Si. The calculation is scalar-relativistic, with no spin–orbit coupling, and so has no g shift and no orbital term. It has no vibrations either. Nuclear spins, moments and abundances are from EasySpin's table, after Stone (IAEA INDC(NDS)-0658 and 0650).", "lab_check": "For nuclei other than transition-metal guests' own, the method passed its check against 73 measured couplings of 45 centres: HSE06's median error in a coupling's size was 7%, with 65 within 30%. DD-PBE0's was 7%, r²SCAN's 10% and PBEsol's 19%. HSE06's median error in 16 measured quadrupole couplings' sizes was 8%, and 58 of 71 centres had the point group of their source's model. Signs weren't checked, and many of the measured values were read from abstracts or from others' tables. Another 8 measured centres have no finished calculation.", "known_error": "In tests in HSE06 on a few centres, the largest coupling of the atom with the most spin changed by up to 7% in a cell twice as large (5 centres, in SiC, AlN, Si₃N₄ and HfO₂), by up to 3% with a higher cutoff and finer grids (9 centres), and by under 1% when relaxed further (10). In the first two of those tests, weaker couplings changed by up to 11% and 6%. All of those were at the Γ point. For five more centres in smaller cells of InGaZnO₄, In₂O₃ and ZnO, three of them at a mean-value point, the higher cutoff and finer grids changed none by over 4%. In narrower gaps the spin reaches further, and the errors are larger: for Se⁺ in Si, in PBEsol, 512 sites on a mesh changed the nearest Si's coupling by about 20%, and a weaker one by over a factor of two. Each PAW file was tested on a few small radicals or free ions, against all-electron X2C in PySCF in the same functional, with the coupling's operator by our own code. Each isotope below has VASP's error in a for the worst test with s-like spin, and for the worst with pure p or d spin, whose a comes from polarisation alone, where there was such a test. Those errors are percentages of the all-electron HSE06 value, and a positive one lies on the side away from zero. With p or d spin, much of r²SCAN's and PBEsol's difference from HSE06 in a is this error in the core's treatment, so b and the atoms' spins compare the functionals more fairly. The field gradients weren't tested in that way. Quadrupole couplings of B, Zn, Ga, Ge and In may be somewhat off. Searching 61 defects again, with three times the random moves, found a lower state at 7 of their 183 stable charges (4%).", "definitions": "Couplings are for H = S·A·I, with the state's whole spin S, and include the sign of the isotope's magnetic moment. The isotropic part a is the contact term. The axial part b is half of the dipolar principal value of largest size, so an axial tensor has a + 2b along its axis and a − b across it. At g = 2, 28.0 MHz splits a line by 1 mT. Vzz is the electric field gradient's principal value of largest size, and η is |Vxx − Vyy|/|Vzz|. In the methods other than HSE06, b and Vzz are from the principal values whose axes lie nearest to HSE06's. An atom's spin is the net spin, in electrons, of all the space that is nearer to it than to any other atom, so a vacancy's is shared among its neighbours. The parts by angular momentum are those within its PAW sphere, which misses much of a diffuse orbital and can take in some of a neighbour's. Places are in Å from the defect's middle. They and the axes are in the Cartesian frame of the primitive cell below. A small v is a vacancy.", "notes": ["In the search this charge was never the lowest, at any Fermi level in the gap, so it would be seen only out of equilibrium, as after light or irradiation.", "The quadrupole coupling of Al may be somewhat too small, through its PAW file."], "structure_in_HSE06": {"in_words": "One Si lies on a 6-fold site of Al, with 3 O at 1.69 to 1.74 Å. One Mg lies on a 6-fold site of Al, with 6 O at 1.94 to 2.09 Å. Those two atoms are 3.11 Å apart.", "atoms_as_element_x_y_z_spin": ["Si -1.20 -0.71 -0.69 0.52", "Mg 1.20 0.71 0.69 0.00", "O 0.36 -0.90 -0.09 0.04", "O -2.09 -2.05 -0.05 0.05", "O -1.92 0.73 -0.03 0.06", "O 2.95 0.82 -0.15 0.00", "O 0.18 2.14 -0.16 0.00", "O 1.95 1.98 2.12 0.00", "O 1.92 -0.63 2.12 0.00", "O -0.32 0.70 2.12 0.00", "O -0.39 -2.04 -2.40 0.08", "O -0.44 0.70 -2.40 0.09", "O -2.79 -0.73 -2.42 0.10"]}, "spin_on_all_atoms_by_element": {"HSE06": {"Al": 0.03, "Mg": 0.0, "O": 0.45, "Si": 0.52}, "DD-PBE0": {"Al": 0.03, "Mg": 0.0, "O": 0.45, "Si": 0.52}, "r²SCAN": {"Al": 0.03, "Mg": 0.0, "O": 0.44, "Si": 0.52}, "PBEsol": {"Al": 0.06, "Mg": 0.0, "O": 0.48, "Si": 0.46}}, "isotopes": {"²⁹Si": {"I": "1/2", "γ/2π_MHz/T": -8.465, "natural_abundance_percent": 4.6832, "tests_on_radicals": {"with s-like spin": {"all_electron_a_in_HSE06_MHz": -416, "VASP's_error_percent": {"HSE06": 1, "r²SCAN": -5, "PBEsol": 2}}, "with pure p spin": {"all_electron_a_in_HSE06_MHz": -145, "VASP's_error_percent": {"HSE06": 3, "r²SCAN": -15, "PBEsol": 8}}, "VASP's_error_in_b_in_HSE06_percent": -1}}, "²⁵Mg": {"I": "5/2", "γ/2π_MHz/T": -2.608, "Q_barn": 0.199, "natural_abundance_percent": 10.0, "tests_on_radicals": {"with s-like spin": {"all_electron_a_in_HSE06_MHz": -177, "VASP's_error_percent": {"HSE06": 0, "r²SCAN": -6, "PBEsol": 0}}, "VASP's_error_in_b_in_HSE06_percent": 1}}, "¹⁷O": {"I": "5/2", "γ/2π_MHz/T": -5.774, "Q_barn": -0.0256, "natural_abundance_percent": 0.038, "tests_on_radicals": {"with s-like spin": {"all_electron_a_in_HSE06_MHz": -275, "VASP's_error_percent": {"HSE06": 3, "r²SCAN": 15, "PBEsol": 6}}, "with pure p spin": {"all_electron_a_in_HSE06_MHz": -58.8, "VASP's_error_percent": {"HSE06": 5, "r²SCAN": 69, "PBEsol": 19}}, "VASP's_error_in_b_in_HSE06_percent": 2}}, "²⁷Al": {"I": "5/2", "γ/2π_MHz/T": 11.103, "Q_barn": 0.1466, "natural_abundance_percent": 100.0, "tests_on_radicals": {"with s-like spin": {"all_electron_a_in_HSE06_MHz": 640, "VASP's_error_percent": {"HSE06": -1, "r²SCAN": -5, "PBEsol": 0}}, "with pure p spin": {"all_electron_a_in_HSE06_MHz": -118, "VASP's_error_percent": {"HSE06": 4, "r²SCAN": 11, "PBEsol": -4}}, "VASP's_error_in_b_in_HSE06_percent": 0}}}, "about_the_shells": "No symmetry was imposed on the runs. The approximate point group has those of the crystal's operations that keep the nearby atoms within 0.07 Å (0.2 Å in a flexible network, if its bonds match), and the main spins and their couplings within 15%, in HSE06 or on a mesh if one was run. Spins and tensors are averaged over it, since the supercell and its k-point often have less symmetry than the defect. Where they split like nuclei by more than that, the group found is too low. A shell is the nuclei of one element that lie about as far from the defect's middle and whose principal values match within about 5% of the largest, by symmetry or by chance. Its values are their mean, and its place, neighbours and axis are those of one of them. Only the defect's own atoms, those with the most spin and the most strongly coupled are given, and none that lies nearly as close to the defect's image in the next cell. The values are for one frozen structure, whose spin can be gathered on fewer atoms than ESR finds. A real centre that hops or tunnels between like distortions shows their average, and one on another of the host's sites may differ.", "approximate_point_group": "C1", "shells": [{"nucleus": "²⁹Si", "count": 1, "role": "the defect's own and the one with the most spin in HSE06", "place_Å": "-1.20 -0.71 -0.69", "neighbours": "3 O at 1.69 to 1.74 Å", "spin_on_each_atom": {"HSE06": 0.516, "DD-PBE0": 0.524, "r²SCAN": 0.522, "PBEsol": 0.464}, "spin_in_its_sphere_in_HSE06": {"s": 0.254, "p": 0.141, "d": 0.007}, "isotropic_a_MHz": {"HSE06": -2494, "DD-PBE0": -2526, "r²SCAN": -2452, "PBEsol": -2290}, "axial_b_MHz": {"HSE06": -48.4, "DD-PBE0": -50.3, "r²SCAN": -48.8, "PBEsol": -39.3}, "principal_values_in_HSE06_MHz": [-2591, -2446, -2445], "axis_of_b_in_HSE06": "0.09 -0.06 0.99"}, {"nucleus": "²⁵Mg", "count": 1, "role": "the defect's own", "place_Å": "1.20 0.71 0.69", "from_the_nearest_atom_with_the_most_spin_Å": 3.11, "neighbours": "6 O at 1.94 to 2.09 Å", "spin_on_each_atom": {"HSE06": 0.001, "DD-PBE0": 0.001, "r²SCAN": 0.001, "PBEsol": 0.001}, "isotropic_a_MHz": {"HSE06": -0.27, "DD-PBE0": -0.21, "r²SCAN": -0.3, "PBEsol": -0.67}, "axial_b_MHz": {"HSE06": -0.09, "DD-PBE0": -0.09, "r²SCAN": -0.09, "PBEsol": -0.08}, "principal_values_in_HSE06_MHz": [-0.45, -0.23, -0.14], "axis_of_b_in_HSE06": "0.62 0.59 0.52", "quadrupole_coupling_eQVzz/h_MHz": {"HSE06": 3.54, "DD-PBE0": 3.53, "r²SCAN": 3.48, "PBEsol": 3.32}, "η_in_HSE06": 0.69}, {"nucleus": "¹⁷O", "count": 1, "place_Å": "-2.79 -0.73 -2.42", "from_the_nearest_atom_with_the_most_spin_Å": 2.35, "neighbours": "3 Al at 1.79 to 1.92 Å", "spin_on_each_atom": {"HSE06": 0.097, "DD-PBE0": 0.097, "r²SCAN": 0.095, "PBEsol": 0.094}, "spin_in_its_sphere_in_HSE06": {"s": 0.012, "p": 0.06}, "isotropic_a_MHz": {"HSE06": -108, "DD-PBE0": -110, "r²SCAN": -115, "PBEsol": -103}, "core's_part_of_a_in_HSE06_MHz": 9.23, "axial_b_MHz": {"HSE06": -13.3, "DD-PBE0": -13.5, "r²SCAN": -13.3, "PBEsol": -12.3}, "principal_values_in_HSE06_MHz": [-135, -94.8, -94.6], "axis_of_b_in_HSE06": "0.70 0.09 0.71", "quadrupole_coupling_eQVzz/h_MHz": {"HSE06": 2.6, "DD-PBE0": 2.64, "r²SCAN": 2.42, "PBEsol": 2.27}, "η_in_HSE06": 0.77}, {"nucleus": "¹⁷O", "count": 1, "place_Å": "-0.44 0.70 -2.40", "from_the_nearest_atom_with_the_most_spin_Å": 2.34, "neighbours": "3 Al at 1.80 to 1.92 Å", "spin_on_each_atom": {"HSE06": 0.089, "DD-PBE0": 0.089, "r²SCAN": 0.087, "PBEsol": 0.087}, "spin_in_its_sphere_in_HSE06": {"s": 0.011, "p": 0.055}, "isotropic_a_MHz": {"HSE06": -102, "DD-PBE0": -103, "r²SCAN": -108, "PBEsol": -98.3}, "core's_part_of_a_in_HSE06_MHz": 8.29, "axial_b_MHz": {"HSE06": -12.1, "DD-PBE0": -12.3, "r²SCAN": -12.0, "PBEsol": -11.2}, "principal_values_in_HSE06_MHz": [-126, -89.8, -89.7], "axis_of_b_in_HSE06": "-0.29 -0.66 0.69", "quadrupole_coupling_eQVzz/h_MHz": {"HSE06": 2.43, "DD-PBE0": 2.46, "r²SCAN": 2.26, "PBEsol": 2.15}, "η_in_HSE06": 0.72}, {"nucleus": "¹⁷O", "count": 1, "place_Å": "-1.92 0.73 -0.03", "from_the_nearest_atom_with_the_most_spin_Å": 1.74, "neighbours": "1 Si at 1.74 Å and 3 Al at 1.87 to 2.12 Å", "spin_on_each_atom": {"HSE06": 0.055, "DD-PBE0": 0.055, "r²SCAN": 0.053, "PBEsol": 0.055}, "spin_in_its_sphere_in_HSE06": {"s": 0.011, "p": 0.034}, "isotropic_a_MHz": {"HSE06": -104, "DD-PBE0": -102, "r²SCAN": -104, "PBEsol": -114}, "core's_part_of_a_in_HSE06_MHz": 4.51, "axial_b_MHz": {"HSE06": -8.22, "DD-PBE0": -8.33, "r²SCAN": -7.94, "PBEsol": -7.5}, "principal_values_in_HSE06_MHz": [-120, -95.8, -95.2], "axis_of_b_in_HSE06": "-0.32 0.70 0.64", "quadrupole_coupling_eQVzz/h_MHz": {"HSE06": -3.08, "DD-PBE0": -3.11, "r²SCAN": -3.05, "PBEsol": -2.93}, "η_in_HSE06": 0.87}, {"nucleus": "¹⁷O", "count": 1, "place_Å": "-0.39 -2.04 -2.40", "from_the_nearest_atom_with_the_most_spin_Å": 2.32, "neighbours": "3 Al at 1.79 to 1.92 Å", "spin_on_each_atom": {"HSE06": 0.081, "DD-PBE0": 0.082, "r²SCAN": 0.08, "PBEsol": 0.079}, "spin_in_its_sphere_in_HSE06": {"s": 0.01, "p": 0.05}, "isotropic_a_MHz": {"HSE06": -91.1, "DD-PBE0": -92.4, "r²SCAN": -97.1, "PBEsol": -87.7}, "core's_part_of_a_in_HSE06_MHz": 7.62, "axial_b_MHz": {"HSE06": -11.2, "DD-PBE0": -11.3, "r²SCAN": -11.1, "PBEsol": -10.2}, "principal_values_in_HSE06_MHz": [-113, -80.0, -79.9], "axis_of_b_in_HSE06": "-0.47 0.58 0.66", "quadrupole_coupling_eQVzz/h_MHz": {"HSE06": 2.37, "DD-PBE0": 2.4, "r²SCAN": 2.2, "PBEsol": 2.08}, "η_in_HSE06": 0.65}, {"nucleus": "¹⁷O", "count": 1, "place_Å": "-2.09 -2.05 -0.05", "from_the_nearest_atom_with_the_most_spin_Å": 1.73, "neighbours": "1 Si at 1.73 Å and 3 Al at 1.89 to 2.09 Å", "spin_on_each_atom": {"HSE06": 0.048, "DD-PBE0": 0.047, "r²SCAN": 0.046, "PBEsol": 0.048}, "spin_in_its_sphere_in_HSE06": {"s": 0.009, "p": 0.029}, "isotropic_a_MHz": {"HSE06": -88.0, "DD-PBE0": -86.1, "r²SCAN": -88.5, "PBEsol": -97.4}, "core's_part_of_a_in_HSE06_MHz": 3.9, "axial_b_MHz": {"HSE06": -7.14, "DD-PBE0": -7.23, "r²SCAN": -6.89, "PBEsol": -6.5}, "principal_values_in_HSE06_MHz": [-102, -81.1, -80.6], "axis_of_b_in_HSE06": "0.39 0.66 -0.64", "quadrupole_coupling_eQVzz/h_MHz": {"HSE06": -2.84, "DD-PBE0": -2.86, "r²SCAN": -2.81, "PBEsol": -2.71}, "η_in_HSE06": 0.91}, {"nucleus": "²⁷Al", "count": 1, "place_Å": "1.20 -2.06 1.25", "from_the_nearest_atom_with_the_most_spin_Å": 3.37, "neighbours": "6 O at 1.83 to 2.01 Å", "spin_on_each_atom": {"HSE06": 0.006, "DD-PBE0": 0.005, "r²SCAN": 0.006, "PBEsol": 0.007}, "spin_in_its_sphere_in_HSE06": {"s": 0.002, "p": 0.002, "d": 0.001}, "isotropic_a_MHz": {"HSE06": 20.8, "DD-PBE0": 18.8, "r²SCAN": 22.1, "PBEsol": 31.1}, "axial_b_MHz": {"HSE06": 1.19, "DD-PBE0": 1.17, "r²SCAN": 1.16, "PBEsol": 1.19}, "principal_values_in_HSE06_MHz": [23.1, 19.7, 19.5], "axis_of_b_in_HSE06": "0.41 -0.63 0.66", "quadrupole_coupling_eQVzz/h_MHz": {"HSE06": 2.49, "DD-PBE0": 2.53, "r²SCAN": 2.38, "PBEsol": 2.37}, "η_in_HSE06": 0.41}], "agreement_between_methods": {"about": "Each is against HSE06. The overlap is 1 − Σ|s − s′|/Σ(|s| + |s′|) over all atoms, and is 1 where their spins are the same. The counts and the mean are over the shells above that have a principal value of 5 MHz or more in HSE06, and the mean is of the changes' sizes, in the principal value whose axis lies nearest to that of HSE06's largest.", "DD-PBE0": {"overlap_of_the_atoms'_spins": 0.99, "shells_with_the_same_sign_of_a": "7 of 7", "same_strongest_shell": true, "mean_change_in_the_largest_principal_value_percent": 3}, "r²SCAN": {"overlap_of_the_atoms'_spins": 0.99, "shells_with_the_same_sign_of_a": "7 of 7", "same_strongest_shell": true, "mean_change_in_the_largest_principal_value_percent": 3}, "PBEsol": {"overlap_of_the_atoms'_spins": 0.94, "shells_with_the_same_sign_of_a": "7 of 7", "same_strongest_shell": true, "mean_change_in_the_largest_principal_value_percent": 12}}, "host_crystal": {"space_group": "R-3c", "primitive_cell_Å": ["-4.7596 0.0000 0.0000", "2.3798 -4.1219 0.0000", "-2.3798 1.3740 4.3321"], "supercell_matrix": [[-2, -3, -1], [0, 2, -1], [3, 0, -1]], "nearest_image_Å": 12.7}, "run_times": ["a rough start in PBEsol or PBEsol+U, an HSE06 relaxation, and the couplings in HSE06 and then in the three other methods, in VASP (190 atoms): 3,545 s on 16 vCPUs (Intel Xeon)."]}